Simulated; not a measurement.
{"formula": "K6Cl5F", "space_group": "C2/m", "property": "band gap", "method": {"name": "HSE06, without phonons or spin–orbit coupling, but for the values that name the coupling", "program": "dft"}, "values": {"band_gap_eV": 6.56, "gap_type": "direct", "valence_top_at": "Γ", "conduction_bottom_at": "Γ", "least_direct_gap_eV": 6.56, "band_gap_with_spin_orbit_eV": 6.53}, "structure": {"cell": {"a": 7.468, "b": 12.922, "c": 7.446, "beta": 109.62}, "sites": [["K", "4i", 0.2722, 0, 0.7347], ["K", "8j", 0.2332, 0.3453, 0.736], ["Cl", "2a", 0, 0, 0], ["Cl", "4g", 0, 0.3279, 0], ["Cl", "4h", 0, 0.166, 0.5], ["F", "2d", 0, 0.5, 0.5]], "relaxed_in": "r²SCAN+rVV10", "starting_structure": "a calculated one from the Alexandria database"}, "ground_state": {"method": "r²SCAN+rVV10", "program": "dft", "energy_above_hull_meV_per_atom": 30, "band_gap_eV": 5.73, "magnetic_order": "none"}, "notes_on_the_results": {"notes": ["The gap with spin–orbit coupling is HSE06's, less the 0.03 eV that the coupling takes from the gap in r²SCAN on this structure."], "on_the_method": {"known_error": "In our tests on 19 halides to which it gave over 6 eV, HSE06 was 2 eV narrower than the measured gap on average."}}, "run_times": {"this_property": ["HSE06 single point with band energies (12 atoms, 3×3×3 k-mesh, bands at 5 k-points): 29 s on 16 vCPUs (Intel Xeon).", "r²SCAN single point, 2 runs (12 atoms): 10 s (3×3×3 k-mesh) and 23 s (5×5×5 k-mesh) on 4 vCPUs (Intel Xeon).", "r²SCAN single point with band energies (12 atoms, 3×3×3 k-mesh, bands at 76 k-points): 8 s on 16 vCPUs (Intel Xeon).", "r²SCAN single point with band energies (12 atoms, 3×3×3 k-mesh, bands at 5 k-points): 13 s on 4 vCPUs (Intel Xeon).", "r²SCAN+SOC single point with band energies (12 atoms, 3×3×3 k-mesh, with a search for the band edges over many further k-points): 23 s on 16 vCPUs (Intel Xeon).", "Together these used 19 vCPU-minutes.", "Of these, the runs added for a study of the band edges with spin–orbit coupling (methods run: r²SCAN, r²SCAN+SOC) used 11 vCPU-minutes.", "A calculation may also rest on runs that weren't added for it."]}}